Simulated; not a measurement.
{"formula": "C4H4N8O2", "space_group": "P2_1/c", "property": "relaxed structure and formation energy", "method": {"name": "r²SCAN+rVV10", "program": "dft", "known_error": "On molecular and organic crystals with hydrogen in our tests, none with a Hubbard U, it put 14 formation energies 0.1 eV per atom below their measured enthalpies, and made volumes 5% too small, on average. Its competing phases and elements may have used any of our builds. Put on one zero, their energies agreed within 0.13 meV per atom in nine of ten, but about one magnetic run in fifty ended in another state."}, "notes": ["A learned potential took the relaxation's first steps, and DFT finished it. No distortion of lower symmetry was looked for, except any that an order of spins or orbitals brings, so the crystal may be unstable against one.", "The hull is built from a list of measured and predicted phases of these elements, in the same method. Most of those were relaxed by a learned potential and then loosely by DFT, which in a few left the potential's cell as it was.", "The formation energy leaves out zero-point energy, which matters with so much hydrogen, and in our tests those of compounds rich in N–H bonds lay 0.06 to 0.19 eV per atom below their measured enthalpies.", "The cohesive energy is relative to free atoms, and not to free molecules.", "An organic compound can lie far above the hull and still keep, since its bonds change only over high barriers.", "The groups are judged by their atoms' distances, and leave out bonds to metals.", "A label such as C1 counts that element's sites, in the structure's order.", "The formation energy is relative to graphite, H₂ molecules, O₂ molecules and N₂ molecules.", "Our list of phases has no other structure of this formula, so none was compared.", "In a crystal of molecules, the gap in r²SCAN+rVV10 was typically 35 to 45% narrower than by G₀W₀ in our tests."], "structure": {"cell": {"a": 7.575, "b": 6.288, "c": 7.656, "beta": 108.13}, "sites": [["C", "4e", 0.2151, 0.1411, 0.1578], ["C", "4e", 0.2774, 0.706, 0.6208], ["H", "4e", 0.0051, 0.0486, 0.2706], ["H", "4e", 0.3381, 0.6527, 0.0845], ["O", "4e", 0.2179, 0.1652, 0.6558], ["N", "4e", 0.1074, 0.0039, 0.2171], ["N", "4e", 0.1448, 0.7052, 0.694], ["N", "4e", 0.3281, -0.0008, 0.0958], ["N", "4e", 0.4588, 0.0744, 0.0251]], "relaxed_in": "r²SCAN+rVV10", "before_relaxation": {"source": "a measured one from the Crystallography Open Database", "space_group": "P2_1/c", "cell": {"a": 7.581, "b": 6.325, "c": 7.891, "beta": 107.34}, "sites": [["C", "4e", 0.218, 0.1438, 0.1579], ["C", "4e", 0.2757, 0.7023, 0.6195], ["H", "4e", 0.019, 0.053, 0.26], ["H", "4e", 0.329, 0.674, 0.087], ["O", "4e", 0.2234, 0.1643, 0.6576], ["N", "4e", 0.1088, 0.009, 0.2159], ["N", "4e", 0.1436, 0.7016, 0.6924], ["N", "4e", 0.3278, 0.0012, 0.0957], ["N", "4e", 0.4606, 0.0756, 0.0251]]}}, "values": {"formation_energy_eV_per_atom": -0.046, "energy_above_hull_meV_per_atom": 351, "cohesive_energy_eV_per_atom": 4.73, "band_gap_eV": 2.37, "gap_is_direct": false, "least_direct_gap_eV": 2.49, "density_g_per_cm3": 1.88, "volume_Å3_per_atom": 9.63, "magnetic_order": "none", "covalent_groups_of_non_metals_per_formula_unit": {"C4H4N8O2": 1}, "dimensions_of_bonding": 0, "is_polar": false, "nearest_neighbours_Å": {"H–N": 1.02, "C–H": 1.08, "C–O": 1.22, "N–N": 1.25, "C–N": 1.29}, "neighbours": {"C1": "1 O at 1.22 Å and 2 N at 1.36 and 1.42 Å", "C2": "1 H at 1.08 Å and 2 N at 1.29 and 1.38 Å (N–C–N 110°)", "H1": "1 N at 1.02 Å, facing 1 N at 1.99 Å (N–H···N 144°)", "H2": "1 C at 1.08 Å", "O": "1 C at 1.22 Å", "N1": "1 H at 1.02 Å, 1 C at 1.36 Å and 1 N at 1.37 Å (C–N–N 113°)", "N2": "1 C at 1.29 Å and 1 N at 1.37 Å (C–N–N 106°)", "N3": "1 N at 1.35 Å and 2 C at 1.38 and 1.42 Å", "N4": "2 N at 1.25 and 1.35 Å (111° apart)"}, "lowest_mixture_of_other_formulas": [{"formula": "N2", "space_group": "P4_2/mnm", "share_of_atoms": 0.389, "formation_energy_eV_per_atom": -0.047, "structure_is_from": "the Materials Project"}, {"formula": "NH4HCO3", "space_group": "Pccn", "share_of_atoms": 0.278, "formation_energy_eV_per_atom": -0.965, "structure_is_from": "the Materials Project"}, {"formula": "C", "share_of_atoms": 0.181}, {"formula": "NH4CH2O2N", "space_group": "Ibam", "share_of_atoms": 0.153, "formation_energy_eV_per_atom": -0.731, "structure_is_from": "the Materials Project"}], "energy_above_that_mixture_meV_per_atom": 351}, "measured": ["The calculation began from the structure of COD 7037846 (doi:10.1039/c5dt04731e).", "Measured: volume 10.03 Å³/atom (153 K, diffraction)."], "notes_on_the_results": {"notes": ["The strongest bonds, judged by their lengths, form separate C₄H₄O₂N₈ groups, and the shortest contact between those is H–N at 1.99 Å. Between atoms other than H it is N–N at 2.88 Å.", "The relaxed crystal is itself among the listed phases, and the Materials Project or the COD lists a sample in its space group.", "No moments survive from a start with parallel spins.", "The band gap is indirect, from a point near k = (0, 0.38, 0) to the zone-boundary point k = (0.5, 0, 0). The least direct gap lies at a point near k = (0, 0.25, 0). Here k is in the reciprocal axes of the conventional cell."]}, "run_times": {"relaxation_and_ground_state": ["The learned potential PET-MAD, first guess at the structure, which DFT may not use (36 atoms): 21 s on 4 vCPUs (AMD EPYC).", "r²SCAN+rVV10 single point (36 atoms, 24 k-points, spin-polarised): 8 s on 16 vCPUs (AMD EPYC).", "r²SCAN+rVV10 relaxation, 2 runs (36 atoms): 12 s (120 k-points, 2 steps) and 21 s (24 k-points, 16 steps) on 16 vCPUs (AMD EPYC).", "r²SCAN+rVV10 single point with band energies, 3 runs (36 atoms, 30 k-points): from 6 s (bands at 8 k-points) to 12 s (bands at 93 k-points) on 16 vCPUs (AMD EPYC), summing to 26 s.", "Together these used 19 vCPU-minutes."]}}